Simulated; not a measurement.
{"formula": "MgPtGa2", "space_group": "Cmcm", "property": "Bader charges", "method": {"name": "r²SCAN, with Bader's analysis of the density", "program": "our DFT code", "known_error": "In our tests on over 100 crystals, our DFT code's and VASP's mean charges of an element differed by 0.01 e in the median, and by about 0.3 e at most, in perchlorates, where our DFT code's match a calculation with all the electrons."}, "notes": ["A Bader charge is not an oxidation state: in a salt it's usually smaller, and in an alloy it also counts how the atoms share the space.", "Our own script averages the atoms' charges, and gives any maximum of the density on a bond between two like atoms of a non-metal or metalloid to those atoms.", "Electrons between the atoms, as in an electride, count as an atom's unless the density has a maximum there.", "The values leave out spin–orbit coupling."], "structure": {"cell": {"a": 3.975, "b": 9.223, "c": 7.428}, "sites": [["Mg", "4c", 0, 0.0727, 0.25], ["Pt", "4c", 0, 0.7856, 0.25], ["Ga", "8f", 0, 0.361, 0.0479]], "relaxed_in": "r²SCAN", "starting_structure": "a calculated one from the Open Quantum Materials Database"}, "values": {"mean_charges_e": {"Mg": 1.62, "Pt": -1.97, "Ga": 0.18}, "mean_basin_volumes_Å3": {"Mg": 6.3, "Pt": 27.4, "Ga": 17.2}}, "ground_state": {"method": "r²SCAN", "program": "our DFT code", "energy_above_hull_meV_per_atom": 0, "magnetic_order": "none"}, "run_times": {"this_property": ["Our DFT code, r²SCAN single point with Bader charges (8 atoms, 800 k-points): 33 s on 4 vCPUs (AMD EPYC)."]}}